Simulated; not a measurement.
{"subject": "Segregation of C in place of N to the (11-21) twin boundary of TaN (WC type)", "series": ["Guests in place of N at the (11-21) twin boundary of TaN (WC type), in which the guest changes", "C in place of N at the grain boundaries of TaN (WC type), in which the boundary changes"], "method": "Plane-wave PAW r²SCAN, at a cutoff of 510 eV, with no spin–orbit coupling, zero-point energy or entropy. The periodic cell has 176 sites and one guest for every 0.66 nm² of the boundary, 8.2 Å from its images. Its size is fixed, and its second boundary, whose atoms are held, is 14.7 Å away. The learned potential PET-MAD proposed forms at the boundary from 30 starts. r²SCAN relaxed 3 of those forms, mostly the likeliest to be lowest. The perfect crystal, in a cell of 128 sites, was searched likewise. Throughout, the perfect crystal included, the guest replaces one N atom. It may prefer another sort of site, which isn't compared here. A guest beside a vacancy wasn't tried, and a large one may lie lower there. Relaxations ran to 0.015 eV/Å, looser than the program's default, on 6 k-points with a Gaussian smearing of 0.25 eV. Each energy is a single point on 31 k-points, at a smearing of 0.15 eV, with a search for lower electronic states, extrapolated to no smearing. In those the program solves a few k-points and interpolates to the rest, which isn't its default, and the search's trials take a coarser mesh. The other cells' meshes are about as dense. The other methods are such single points on r²SCAN's lowest structures, scaled to their own volume of TaN: PBEsol (480 eV, lengths × 0.9954) and RPBE (480 eV, lengths × 1.0098). Neighbours are an element's atoms up to 1.25 times as far as its nearest. A segregation energy is a form's energy less that of the guest's lowest form in the perfect crystal, so a negative one means that the boundary binds it. Whether the guest would dissolve or precipitate isn't tested.", "known_errors": "In our tests on 6 cases in conducting compounds, twice the area moved the lowest segregation energy by 0.03 eV on average (3% of the mean size, and at most 0.05 eV), and the change in the work of separation by 0.02 eV on average (2% of the mean size, and at most 0.03 eV). Harder searches on other potentials found a form over 0.05 eV lower, in the bulk or at the boundary, in 1 of 20 random cases, and on the faces in 1 of 20. The wider cells were of NiAl, RuAl and TiN, the searches were in those, ZrN and TaN, and neither had a silicide or an antisite.", "lab_check": "Too few measurements could be compared to pass or fail our segregation energies in conducting compounds. Against the only one, a loosely measured free energy in NiAl, r²SCAN bound the guest too strongly, by 438% of the measured size.", "clean_boundary": {"method": "r²SCAN", "crystal": "WC type", "disorientation_deg": 78.97, "energy_J_m2": 2.446, "excess_volume_A": 0.28, "work_of_separation_J_m2": 4.79, "roomiest_hole_radius_A": 1.85, "roomiest_hole_radius_in_the_bulk_A": 1.84, "repeat_in_coincidence_cells": 1, "found_by": "A search of 649 trials on interatomic potentials, ranked by the learned PET-MAD, varied the grains' slide, the boundary's number of atoms and its repeat, at the crystal's composition. r²SCAN relaxed the lowest candidates, and this is the lowest of those that ended soundly, or the simplest that ties with it."}, "in_the_perfect_crystal": [{"form": "in place of N", "r²SCAN": {"site_without_the_guest": {"neighbours": "6 Ta at a mean 2.23 Å and 8 N at a mean 2.92 Å", "Voronoi_volume_A3": 10.8}, "guest_to_neighbours_A": {"Ta": [2.22, 2.22, 2.22, 2.22, 2.22, 2.22], "N": [2.89, 2.9, 2.95, 2.95, 2.95, 2.95, 2.95, 2.95]}, "guest_Voronoi_volume_A3": 10.8, "largest_move_of_the_host_A": 0.01, "guest_Bader_charge_e": -1.76}}], "at_the_boundary": [{"form": "in place of N, 2.8 Å from the plane (the tightest site)", "such_places_per_nm2": 12.15, "r²SCAN": {"site_without_the_guest": {"neighbours": "6 Ta at a mean 2.23 Å and 8 N at a mean 2.93 Å", "Voronoi_volume_A3": 10.8}, "guest_to_neighbours_A": {"Ta": [2.19, 2.23, 2.23, 2.23, 2.23, 2.23], "N": [2.82, 2.9, 2.92, 2.93, 2.95, 2.97, 2.97, 3.08]}, "guest_Voronoi_volume_A3": 10.8, "largest_move_of_the_host_A": 0.03, "guest_Bader_charge_e": -1.75, "segregation_energy_eV": -0.08}}, {"form": "in place of N, on the plane (the roomiest site)", "such_places_per_nm2": 6.07, "r²SCAN": {"site_without_the_guest": {"neighbours": "6 Ta at a mean 2.30 Å and 8 N at a mean 3.04 Å", "Voronoi_volume_A3": 11.7}, "guest_to_neighbours_A": {"Ta": [2.13, 2.13, 2.36, 2.36, 2.39, 2.39], "N": [2.9, 2.9, 3.06, 3.06, 3.07, 3.08, 3.19, 3.19]}, "guest_Voronoi_volume_A3": 11.7, "largest_move_of_the_host_A": 0.03, "guest_Bader_charge_e": -1.76, "segregation_energy_eV": -0.08}}, {"form": "in place of N, 1.5 Å from the plane", "such_places_per_nm2": 12.15, "r²SCAN": {"site_without_the_guest": {"neighbours": "5 Ta at a mean 2.20 Å and 8 N at a mean 2.96 Å", "Voronoi_volume_A3": 11.6}, "guest_to_neighbours_A": {"Ta": [2.2, 2.21, 2.22, 2.22, 2.23], "N": [2.85, 2.87, 2.93, 2.97, 2.97, 2.99, 3.03, 3.2]}, "guest_Voronoi_volume_A3": 11.6, "largest_move_of_the_host_A": 0.09, "guest_Bader_charge_e": -1.71, "segregation_energy_eV": 0.11}}], "lowest_form": {"segregation_energy_eV": {"r²SCAN": -0.08, "PBEsol": -0.14, "RPBE": -0.07}, "agreement": "The methods agree on the sign. In r²SCAN, PBEsol and RPBE the boundary binds the guest. They span 0.07 eV, or 50% of the largest."}, "cohesion": {"method": "The cell is parted at a weak cut, though not the weakest, by 13 Å of vacuum, with a dipole correction, and relaxed. The change in the work of separation is the guest's energy on the faces less that in its lowest form at the boundary (Rice and Wang's measure), so a positive one strengthens it and a negative one embrittles it. This is ideal brittle parting, with no plasticity, and it matters only as far as the guest gathers there. r²SCAN relaxed 3 of the potential's forms on the faces.", "lab_check": "Too few measurements could be compared to pass or fail our changes to cohesion in conducting compounds. r²SCAN had the right sign for 0 of 2 guests that mechanical tests find to strengthen NiAl's boundaries, or for 2 of 2 with the guest left where the cut finds it. No other compound was checked.", "doubts": ["Some of these results are doubtful; see the notes after them."], "with_the_guest_in_its_lowest_form_on_or_just_under_either_face": {"form": "in place of N, 1.8 Å beneath the outermost plane of a face that ends in Ta", "r²SCAN": {"site_without_the_guest": {"neighbours": "6 Ta at a mean 2.23 Å and 7 N at a mean 2.91 Å", "Voronoi_volume_A3": 10.9}, "guest_to_neighbours_A": {"Ta": [2.12, 2.21, 2.25, 2.25, 2.25, 2.25], "N": [2.82, 2.86, 2.9, 2.96, 3.0, 3.0, 3.01]}, "guest_Voronoi_volume_A3": 11.0, "largest_move_of_the_host_A": 0.03, "guest_Bader_charge_e": -1.72, "change_in_work_function_eV": 0.0, "segregation_energy_eV": -0.44}, "change_in_work_of_separation_eV_per_guest": {"r²SCAN": -0.36, "PBEsol": -0.26, "RPBE": -0.29}, "at_this_coverage": {"r²SCAN": {"J_m2": -0.09, "percent_of_the_clean_work": -1.8}}, "agreement": "The methods agree on the sign. In r²SCAN, PBEsol and RPBE it lowers the work of this parting, which may not be the easiest. They span 0.10 eV, or 28% of the largest."}, "with_the_guest_left_where_that_cut_finds_it": "the same form", "notes_on_the_results": {"doubts": ["In r²SCAN, on the faces, the cell without the guest is magnetic, which may be an artefact."]}}, "structure": {"about": "The lowest form at the boundary, relaxed in r²SCAN, in Å, from the guest outwards. The boundary is normal to z.", "cell": [[5.086, 6.474, 0.0], [-5.086, 6.474, 0.0], [0.0, 0.0, 29.35]], "atoms": "C 0.00 0.00 0.00; Ta -0.89 -0.61 1.91; Ta 1.70 -1.28 0.66; Ta -0.84 1.95 0.66; Ta -0.83 0.61 -1.98; Ta -0.83 -1.96 -0.67; Ta 1.71 1.27 -0.67; N 0.00 -2.54 1.23; N 0.01 2.57 -1.34; N -2.55 0.72 1.22; N 2.56 0.72 1.22; N -2.55 -0.67 -1.34; N 2.56 -0.67 -1.34; N 0.01 -1.34 -2.65; N 0.20 1.36 2.76; Ta 1.66 2.61 1.91; Ta -3.38 1.27 -0.68; Ta -3.38 -1.28 0.66; Ta 1.71 -2.62 -1.98; Ta 1.71 -0.05 -3.29; Ta 1.27 -0.61 3.57; N -2.37 -1.90 2.74; N -2.55 3.23 -0.02; N -2.54 -3.24 0.00; N -2.54 1.91 -2.64; N 0.01 -3.91 -1.33; N 0.02 1.23 -3.95; N 2.55 1.90 -2.64; N 0.01 3.96 1.22; N 2.74 -1.89 2.76; Ta -1.27 2.62 3.57; Ta 1.65 -3.87 1.91; Ta -0.83 4.51 -0.68; Ta -0.84 -4.52 0.66; Ta 4.20 -0.63 1.91; Ta 1.71 3.85 -1.98; Ta -0.84 3.18 -3.29; Ta -3.38 -0.05 -3.29; Ta -0.84 -3.29 -3.29; Ta 4.25 0.61 -1.98; Ta -0.83 -0.72 -4.60; N -2.17 0.72 4.26; N 0.37 -2.51 4.27; N -5.08 0.00 -0.01; N -2.53 -2.01 -3.95; N 2.56 -2.01 -3.95; Ta -1.33 -1.27 4.82; N 2.92 0.73 4.27; Ta -3.82 -0.62 3.57; Ta 1.22 1.97 4.82; Ta -1.27 -3.85 3.57; N 0.37 0.01 5.49; Ta 1.71 2.52 -4.60; N 0.01 5.14 -2.64; N 0.19 -5.13 2.75; N 0.37 3.96 4.27; N -2.53 0.57 -5.26; N 2.56 0.57 -5.26; N 0.01 -2.67 -5.26; Ta 3.76 -1.27 4.82; Ta -0.83 1.85 -5.91; Ta 1.71 -3.96 -4.60; Ta 1.71 -1.39 -5.91; Ta 4.25 -0.72 -4.60; Ta -1.34 1.28 6.15; N 0.01 3.80 -5.26; N 0.01 -5.24 -3.95; N 0.01 -0.10 -6.57; Ta 1.21 -1.95 6.15; Ta 1.22 -4.51 4.82; N -2.17 -3.23 5.49; N -2.17 3.25 5.49; Ta -3.38 -1.39 -5.91; N -2.18 -0.66 6.81; N -4.71 0.01 5.49; N 0.37 2.58 6.81; Ta 3.75 1.29 6.15; N 2.91 -0.66 6.81; Ta 1.71 1.18 -7.22; Ta -0.83 -4.62 -5.91; Ta -0.83 -2.05 -7.22; Ta 1.21 0.62 7.46; N -2.53 3.13 -6.57; N 2.56 3.13 -6.57; Ta 1.21 4.52 6.15; N 0.37 -3.90 6.81; Ta -1.33 -2.61 7.46; Ta -3.38 1.18 -7.22; N 0.36 -1.33 8.12; N 0.01 2.47 -7.87; N -2.53 -0.77 -7.87; N 2.55 -0.77 -7.87; Ta -3.88 0.62 7.46; Ta -1.33 3.86 7.46; Ta -0.83 4.42 -7.22; Ta -0.83 0.53 -8.52; N -2.18 1.91 8.12; N 2.91 1.91 8.12; N 0.01 -4.01 -7.87; Ta -1.33 -0.04 8.77; Ta 1.71 -2.71 -8.53; N 0.01 6.37 -6.57; N 0.00 -1.43 -9.19; Ta 1.21 3.19 8.77; Ta 1.21 -3.28 8.77; Ta 1.71 3.76 -8.53; N 0.36 1.24 9.42; Ta 3.75 -0.04 8.77; Ta 4.25 0.53 -8.53; N 0.36 5.15 8.12; N -2.54 1.80 -9.19; N 2.55 1.80 -9.19; N -2.18 -2.00 9.42; Ta 1.70 -0.15 -9.86; N 2.91 -2.00 9.42; Ta 1.21 -0.71 10.08; Ta -0.84 3.08 -9.86; Ta -3.38 -0.15 -9.86; Ta -0.84 -3.39 -9.86; N 0.00 1.09 -10.41; Ta -1.33 2.52 10.08; N 0.00 5.04 -9.19; N 0.36 -5.23 9.42; Ta -3.88 -0.71 10.08; Ta -1.33 -3.95 10.08; N -2.54 -2.15 -10.41; N 2.55 -2.15 -10.41; N -2.18 0.57 10.73; N 0.36 -2.66 10.73; N 2.91 0.57 10.73; Ta -0.89 -0.81 -11.10; N 0.36 3.81 10.73; Ta 1.65 2.43 -11.10; Ta -1.33 -1.38 11.39; Ta 1.21 1.86 11.39; N 0.00 -5.39 -10.41; Ta 4.19 -0.81 -11.10; Ta 1.65 -4.05 -11.10; N 0.36 -0.10 12.04; Ta 3.75 -1.38 11.39; N -2.35 0.46 -11.94; N 2.73 0.46 -11.94; N 0.19 -2.77 -11.94; Ta 1.21 -4.62 11.39; N 0.19 3.70 -11.94; N -2.18 3.14 12.04; N -2.18 -3.33 12.04; Ta -1.33 1.19 12.70; Ta 1.27 -0.81 -12.77; Ta 1.21 -2.05 12.70; N -4.72 -0.10 12.04; Ta -1.27 2.43 -12.77; Ta 3.75 1.19 12.70; Ta -3.82 -0.81 -12.77; Ta -1.27 -4.05 -12.77; Ta 1.21 4.43 12.70; N 0.38 1.09 -13.46; N -2.18 -0.76 13.35; N 0.37 2.47 13.35; N 2.91 -0.76 13.35; N -2.17 -2.15 -13.46; N 0.37 -4.00 13.35; N 2.92 -2.15 -13.46; Ta 1.21 0.53 14.00; Ta -1.32 -0.15 -14.01; Ta -1.33 -2.71 14.00; Ta 1.22 3.08 -14.01; Ta 1.22 -3.39 -14.01; N 0.38 -5.39 -13.46; Ta 3.76 -0.15 -14.01; Ta -3.88 0.53 14.00; Ta -1.33 3.77 14.00; N 0.37 -1.43 14.67; N -2.17 1.80 14.67; N 2.92 1.80 14.67; N 0.37 5.04 14.67"}, "run_times": ["relaxations with the learned potential PET-MAD, which propose the guest's sites, 3 runs (128 to 176 atoms): 55 to 220 s each on 16 vCPUs (AMD EPYC, Intel Xeon).", "r²SCAN relaxation, 2 runs (128 atoms): 194 to 426 s each on 8 vCPUs (AMD EPYC, AMD EPYC 9755).", "r²SCAN single point, with a search for lower electronic states, in the DFT code, 3 runs (128 to 176 atoms): 44 to 211 s each on one H200.", "r²SCAN single point, with a search for lower electronic states, in the DFT code, 4 runs (128 to 176 atoms): 595 to 3,627 s each on 16 vCPUs (AMD EPYC, Intel Xeon).", "PBEsol stresses of the perfect crystal, for its lattice, in the DFT code (2 atoms): 7 s on 16 vCPUs (AMD EPYC).", "PBEsol single point, with a search for lower electronic states, in the DFT code, 2 runs (128 to 176 atoms): 415 to 782 s each on 16 vCPUs (AMD EPYC).", "PBEsol single point, with a search for lower electronic states, in the DFT code, 3 runs (128 to 176 atoms): 30 to 56 s each on one H200.", "RPBE stresses of the perfect crystal, for its lattice, in the DFT code (2 atoms): 10 s on 16 vCPUs (AMD EPYC).", "RPBE single point, with a search for lower electronic states, in the DFT code, 2 runs (128 to 176 atoms): 318 to 997 s each on 16 vCPUs (AMD EPYC).", "RPBE single point, with a search for lower electronic states, in the DFT code, 2 runs (128 to 176 atoms): 25 to 75 s each on one H200.", "r²SCAN relaxation, in which at least one calculation stopped for want of memory, 5 runs: 189 to 330 s each on 8 vCPUs (AMD EPYC, Intel Xeon).", "r²SCAN relaxation, 5 runs (176 atoms): 242 to 1,338 s each on 16 vCPUs (AMD EPYC, Intel Xeon).", "RPBE single point, with a search for lower electronic states, in the DFT code, 2 runs (176 atoms): 33 to 104 s each on one H100.", "r²SCAN relaxation (176 atoms): 93 s on one H200.", "r²SCAN relaxation, 4 runs (176 atoms): 78 to 119 s each on one H100.", "r²SCAN single point, with a search for lower electronic states, in the DFT code (176 atoms): 240 s on one H100.", "PBEsol single point, with a search for lower electronic states, in the DFT code (176 atoms): 66 s on one H100."]}